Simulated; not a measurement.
{"formula": "Ba3MgTa2O9", "space_group": "P-3m1", "property": "large polarons", "method": {"name": "r²SCAN, by Fröhlich's model and Feynman's solution of it, from the band masses, the Born charges and the vibrations at Γ", "program": "dft", "known_error": "In our tests on six simple semiconductors and halides, the electrons' coupling lay within 20% of the value that follows from measurements in five (listed by Devreese, arXiv:cond-mat/0004497) and was half of it in CuCl (whose measured phonon we took from memory), and holes, edges of d or f bands and compounds of Pb, Bi or Po weren't tested."}, "notes": ["Spin–orbit coupling is left out. Where an edge is made of the levels of Ta, other than s levels, it can change that carrier's mass severalfold, and the other values change with the mass.", "Masses are in electron masses, at the polar phonons' energy from each band edge, and α is the Fröhlich coupling. The model leaves out short-range forces, which can trap a carrier whatever its α.", "The remaining notes are on the crystal's structure and ground state.", "In a wide-gap oxide of Ti, V, Nb, Ta, Mo or W, the gap in r²SCAN is typically 0 to 15% below the measured edge of absorption, by our tests."], "values": {"electron_frohlich_coupling": 2.59, "electron_polaron_binding_meV": 186, "electron_polaron_mass_m_e": 1.6, "hole_frohlich_coupling": 4.06, "hole_polaron_binding_meV": 299, "hole_polaron_mass_m_e": null, "mean_longitudinal_polar_phonon_meV": 69}, "structure": {"cell": {"a": 5.781, "c": 7.103}, "sites": [["Ba", "1a", 0, 0, 0], ["Ba", "2d", "1/3", "2/3", 0.3363], ["Mg", "1b", 0, 0, 0.5], ["Ta", "2d", "1/3", "2/3", 0.823], ["O", "3e", 0.5, 0, 0], ["O", "6i", 0.1719, 0.8281, 0.6752]], "relaxed_in": "r²SCAN", "starting_structure": "a measured one from the Crystallography Open Database"}, "ground_state": {"method": "r²SCAN", "program": "dft", "energy_above_hull_meV_per_atom": 0, "magnetic_order": "none"}, "notes_on_the_results": {"notes": ["ε∞ is 4.25 and ε₀ is 28.0, and 1/ε∞ − 1/ε₀, as a mean over directions, is 0.199. The longitudinal polar modes that screen most lie between 54 and 88 meV.", "Electrons, at Γ: the conductivity mass is 0.94, and α uses ⟨√m⟩² = 0.84. Summed over the polar modes, α is 2.59, and with a mean phonon of 69 meV the length √(ħ/2mω) is 8.1 Å. The polaron is bound by 186 meV, and its mass is 1.6.", "Holes, at A: the conductivity mass is 2.1, and α uses ⟨√m⟩² = 2.1, over 3 bands. Summed over the polar modes, α is 4.06, and with a mean phonon of 69 meV the length √(ħ/2mω) is 5.2 Å. The polaron is bound by 299 meV, and its mass is 5.6. The bands' mixing, which is left out, would make the polaron heavier. By direction and band, the masses run from about 0.90 to 41 or more, so one mass stands for them only roughly. So heavy a carrier, with so short a length, may really be a small polaron, which this model doesn't describe. Many carriers would lie further from the edge than the band was followed, so the conductivity mass and the polaron's mass are rough. The band is no ellipsoid, and by a rough estimate its warping could change the polaron's mass by over a fifth. So the polaron's mass counts as no value.", "Each band within 0.12 eV of an edge is calculated out to 0.4 Å⁻¹ from it, and interpolated smoothly between the calculated directions. The conductivity mass is from the carriers' mean squared speed in those bands, by Boltzmann's weights. Their kT is set to two fifths of the phonons' energy, so that a parabolic band's current would be carried at that energy.", "For the coupling and the range of masses, a band is taken as a parabola in each direction, which understates α and the polaron's mass where it flattens further out. Where it doesn't reach the phonons' energy, the parabola is fitted where it comes nearest to that, and is rough. In the coupling, a split-off band counts by its Boltzmann factor at 300 K, or is left out if it's over 0.04 eV away and flat in some direction. A polaron's mass is the conductivity mass times the factor that Feynman's whole solution gives for the ellipsoid that best fits its band."]}, "run_times": {"this_property": ["r²SCAN DFPT Γ-point phonons, permittivity and Born charges with their ground state (15 atoms, 4×4×4 k-mesh, 4×4×4 k-mesh for the density and further k-points of its own for the field's response): 30 s on 16 vCPUs (AMD EPYC).", "r²SCAN single point with band energies, 2 runs (15 atoms, 4×4×4 k-mesh, bands at 56 k-points): 14 to 16 s each on 4 vCPUs (AMD EPYC).", "Together these used 10 vCPU-minutes."]}}